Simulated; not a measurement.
{"formula": "AlGeO3", "space_group": "P-31m", "property": "point defect", "of": {"defect": "Al vacancy"}, "method": {"name": "r²SCAN supercell at one k-point, searched from several starting structures in PBEsol, corrected for its size, and set against HSE06's band edges", "program": "VASP 6.6.1, with our DFT code for the band edges and the permittivity, and pydefect 0.10.1 for the correction", "known_error": "This sort of defect wasn't checked systematically, but donors' levels deeper than 0.1 eV were 0.4 eV from measured ones on average, and anion vacancies' 0.6 eV, and localised holes were up to 0.8 eV too deep; formation energies were 0.5 eV off for Schottky and Frenkel pairs, nearly all in halides, and a like calculation of neutral oxygen vacancies was 0.8 eV off."}, "notes": ["Charges from +3 to −3 were calculated, in a supercell of 80 atoms whose images lie 9.6 Å apart. There, at one mean-value k-point, away from Γ, VASP relaxed 26 defect structures with PBEsol, and then, with r²SCAN, the best at each charge that the defect held. A relaxation stops, often at its first step in the second functional, once it is predicted to gain under 4 meV more in the first or 8 meV in the second, and that gain is counted. One that runs out of steps may have up to 50 meV left. The size correction (after Kumagai and Oba) uses a static permittivity of 6.8 to 9.9 by axis.", "The remaining notes are on the crystal's structure and ground state.", "The gap in r²SCAN is typically 20 to 30% too narrow, by our tests."], "caution": "Some of these results are doubtful; see the notes after them.", "values": {"host_band_gap_eV": 5.04, "stable_charges": null, "transition_levels": [{"charges": "-1/-2", "above_valence_band_eV": null, "below_conduction_band_eV": null}, {"charges": "-2/-3", "above_valence_band_eV": 2.96, "below_conduction_band_eV": 2.07, "kind": "hole localised at the defect"}], "formation_energy_with_fermi_level_at_valence_band_top_eV": {"-1": null, "-2": 11.56, "-3": 14.52}, "formation_energy_with_fermi_level_in_mid_gap_eV": 6.52, "growth_for_these_energies": {"favours_the_defect": "most", "chemical_potentials_from_elements_at_0_K_eV": {"Al": -4.23}, "in_equilibrium_with": ["the phases into which the crystal would decompose, in its place", "elemental Ge", "solid GeO₂ from the Materials Project", "solid Al₂GeO₅ (structure by analogy)"]}, "unpaired_electrons": {"-2": 1, "-3": 0}, "capture_of_a_carrier": {"charge_before": -2, "captures": "electron", "zero_phonon_line_eV": 2.07, "relaxation_energy_eV": 0.87, "mean_phonon_energy_meV": 69, "huang_rhys_factor": 12.6, "classical_barrier_to_nonradiative_capture_eV": 0.41, "emission_peak_if_radiative_eV": 1.2, "emission_width_at_300_K_eV": 0.62}}, "structure": {"cell": {"a": 4.822, "c": 5.785}, "sites": [["Al", "2c", "1/3", "2/3", 0], ["Ge", "2e", 0, 0, 0.2916], ["O", "6k", 0.3446, 0, 0.1798]], "relaxed_in": "r²SCAN", "starting_structure": "a calculated one from the Open Quantum Materials Database"}, "ground_state": {"method": "r²SCAN", "program": "our DFT code", "energy_above_hull_meV_per_atom": 19, "magnetic_order": "none"}, "notes_on_the_results": {"notes": ["Aligned by the mean electrostatic potential, HSE06's valence-band top lies 0.61 eV below r²SCAN's, and its conduction-band bottom 0.30 eV above r²SCAN's, whose gap is 4.13 eV with the supercell's settings. Unless it is said below, a deep level stays put while those edges move, so its depth changes by that edge's shift.", "The level (−1/−2) isn't given: a further hole may well be held like the one before it, but this method can't show how deeply. At the level (−2/−3) the hole is localised on a single O (one with 1 Al and 1 Ge neighbours). Its energy is taken from the orbital that it empties, in the distorted cell with that orbital filled, since r²SCAN would spread it out, and moves with the valence-band top from r²SCAN to HSE06.", "At a charge of 0, with three unpaired electrons and 82% of the atoms' spin on six O, its 6 nearest O (at first 1.89 Å away) move about 0.05 Å outwards. At a charge of −3, its 6 nearest O (at first 1.89 Å away) move about 0.2 Å outwards. At a charge of −2 the defect has the localised hole. 75% of its orbital is on one O, with 7% on another O nearby. The first O's bond to Ge, of 1.72 Å, lengthens by 0.11 Å, and its bond to Al, of 1.80 Å, lengthens by 0.12 Å.", "At a charge of +1 it or the atoms near it can rearrange, but the best such structure that was found misses being stable by 0.56 eV where it comes nearest: one O atom nearby moves 1.7 Å, into the empty site, and then has 2 O at 1.45 to 1.56 Å, and 5 atoms have between them formed 2 O–O bonds of 1.45 to 1.56 Å and 1 Ge–O bond of 2.07 Å.", "These energies put the crystal 19 meV per atom above its competing phases of other formulas, which is within the functional's error, so it is taken as level with them, which narrows the chemical potentials' range or fixes them.", "At a charge of −2 the defect can capture an electron from the conduction-band bottom, which frees 2.07 eV. The atoms then move, by 1.8 amu^½ Å in mass-weighted distance, and give 0.87 eV to phonons, so the emission peaks at 1.20 eV. Of that relaxation, 0.17 eV is the correction for the cell's size, mostly for the ions' polarisation beyond it. The motion and its forces are only those within the cell. By the forces that set off that motion, the phonons' mean energy is 69 meV, and so the Huang–Rhys factor is 13. That makes the band 0.58 eV wide at half its height in the cold, and 0.62 eV at 300 K. The two states' parabolas cross 0.41 eV up, which is the classical barrier to capture without light. Any error in HSE06's gap passes into these energies. Stiff modes rule the phonons' mean energy, so the Huang–Rhys factor is a lower bound. The electron is taken from its band's edge, though by this method it first traps itself in this crystal, by perhaps 0.24 eV, which would lower the zero-phonon line by as much. In our tests in GaN, this method's emission peaks were 0.15 to 0.9 eV too low.", "These further numbers aren't settled. A state at a charge of −1 isn't counted, since this method can't put a further, loosely held hole on the same footing as the trapped first one. If it is counted, then by r²SCAN's own states, at +3, +2, +1, 0, −1, −2 and −3, without the trapped one, (0/−1) lies 1.17 eV above the valence-band top, and (−1/−2) lies 1.65 eV above the valence-band top.", "Two or more of the vacancy's holes can bond the anions around it in many ways, and the search began from few of those. In our tests on cations' vacancies a wider one lowered some states by over 1 eV, and changed the stable charges of 25 of 38, mostly by adding a positive one low in the gap. So at the charges that hold that many holes the energy may be too high, and a stable charge or a level may be missing or wrong. Whether the perfect crystal traps a hole as deeply isn't known. Whether a charge more positive than −1 is stable isn't known, since that turns on an energy that this method can't give.", "These numbers aren't settled, and are only for information. The charges that came out stable are 0, −2 and −3. With the Fermi level at the valence-band top, the formation energy came out at 9.94 eV at a charge of +1, 9.38 eV at 0 and 11.31 eV or less at −1. A bound isn't a run's energy, but that of the next charge with a weakly bound carrier added. Counted from the valence-band top, the runs put the level (0/−2) at 1.09 eV.", "O₂ is taken as no richer than at 1000 K and 1 bar, and all else is at 0 K. With the Fermi level less than 0.20 eV below the conduction-band bottom its energy is below zero, so it would form until it had pushed the Fermi level back.", "The size correction reaches 3.2 eV, so the energy at a charge of −3 is less sure. Each charge's spin was chosen at a k-point that splits degenerate levels, and in PBEsol unless another came close there, so a higher one may be the true one. Only the nearest neighbours are listed, so longer bonds may be left out. HSE06 often makes so wide a gap too narrow, by a few tenths of an eV or, in the widest, by over 2 eV, so levels may lie further from one edge or both than is given, and one just inside the true gap may be missed. The edges' error also passes into the formation energies of charged states, and of those with a shallow or localised carrier."]}, "run_times": {"this_property": ["Our DFT code, r²SCAN single point (10 atoms, 81 k-points): 8 s on 4 vCPUs (AMD EPYC 7R43).", "Our DFT code, HSE06 single point with band energies (10 atoms, 4×4×4 k-mesh, bands at 1 k-point): 8 s on 16 vCPUs (AMD EPYC).", "Our DFT code, r²SCAN single point with band energies (10 atoms, 180 k-points, bands at 4 k-points): 6 s on 4 vCPUs (Intel Xeon 6975P-C).", "Our DFT code, r²SCAN DFPT Γ-point phonons, permittivity and Born charges with their ground state (10 atoms, 81 k-points, further k-points of its own for the field's response): 22 s on 4 vCPUs (AMD EPYC 9R45).", "pydefect, finite-size charge corrections, 44 runs: 2 to 6 s each on 4 vCPUs (AMD EPYC), summing to 2.2 min.", "Its runs, timed or not, include those on the perfect crystal, and any on an element, but not those behind its hull of competing phases."]}}